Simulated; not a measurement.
{"formula": "YSn2", "space_group": "Cmmm", "property": "plasma frequency and Fermi velocity", "method": {"name": "r²SCAN", "program": "The DFT code and BoltzTraP2 26.3.1", "known_error": "In our tests on 28 metals, its plasma frequencies missed the measured ones by 13% in the median and were mostly too high, most of all in the magnets Fe and FeSn, at 1.7 and 2.6 times the measured."}, "notes": ["BoltzTraP2 interpolated the bands from 1539 irreducible k-points. The sums over the Fermi surface are at 300 K, without spin–orbit coupling. The plasma frequency is Drude's, unscreened. All electrons are taken to have one mean free path λ, which isn't calculated. Correlations that make electrons heavier are left out."], "values": {"plasma_frequency_eV": 4.48, "rms_fermi_velocity_1e5_m_per_s": 7.5, "resistivity_times_mean_free_path_1e-16_ohm_m2": 19.3, "lowest_plasma_frequency_eV": 3.96, "highest_plasma_frequency_eV": 4.84, "resistivity_times_mean_free_path_along_best_axis_1e-16_ohm_m2": 16.8, "resistivity_times_mean_free_path_along_worst_axis_1e-16_ohm_m2": 23.9}, "structure": {"cell": {"a": 4.382, "b": 16.324, "c": 4.423}, "sites": [["Y", "4i", 0, 0.3555, 0], ["Sn", "2a", 0, 0, 0], ["Sn", "2c", 0.5, 0, 0.5], ["Sn", "4j", 0, 0.1884, 0.5]], "relaxed_in": "r²SCAN", "starting_structure": "a calculated one from the Alexandria database"}, "ground_state": {"method": "r²SCAN", "program": "dft", "energy_above_hull_meV_per_atom": 25, "magnetic_order": "none"}, "notes_on_the_results": {"notes": ["The plasma frequency is 4.84 eV along a, 4.59 along c and 3.96 along b, with a root mean square of 4.48. On their own k-mesh, these sums have 0.36 states per eV and atom at the Fermi level.", "The resistivity times λ is 16.8 × 10⁻¹⁶ Ω m² along a, 18.6 along c and 23.9 along b, with a harmonic mean of 19.3.", "The remaining notes are on the crystal's structure and ground state.", "The crystal lies 25 meV per atom above another structure of this formula, one from the Materials Project in space group Cmcm."]}, "run_times": {"this_property": ["r²SCAN single point with band energies (6 atoms, 270 k-points, bands at 112 k-points): 25 s on 4 vCPUs (Intel Xeon).", "r²SCAN single point with band energies, 6 runs (6 atoms, 270 k-points): from 6 s (bands at 572 k-points) to 25 s (bands at 1,539 k-points) on 16 vCPUs, summing to 72 s.", "BoltzTraP2, band interpolation and Boltzmann transport, 4 runs (6 atoms): from 5 s (3 bands, 112 irreducible k-points) to 15 s (4 bands, 1,539 irreducible k-points) on 4 vCPUs (AMD EPYC), summing to 35 s.", "Together these used 23 vCPU-minutes."]}}